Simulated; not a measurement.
{"formula": "Lu3SnC", "space_group": "Pm-3m", "property": "orbital make-up of the electronic states", "method": {"name": "r²SCAN, with Löwdin's projections of the states", "program": "our DFT code", "known_error": "In our tests on 61 crystals, our DFT code and VASP agreed within 0.05 eV on a centre and 1 point on a share nine times in ten, but another choice of orbitals often changes a share by 10 to 60% of itself, and typically moves a centre by 0.1 eV, or by 0.3 for an early metal's d and 0.7 for a metal's p."}, "notes": ["Our DFT code projects the states on free atoms' orbitals, made orthogonal by Löwdin's method, and our own script averages over energy, so counts and shares are approximate.", "A shell's centre is the mean energy of the middle 80% of its filled states, over all its element's atoms, and its marks are the means around their 10% and 90% points. Its count includes its share of the bonds, so a formally empty shell has one too.", "Energies are from the Fermi level, and states are counted down to −12 eV, or −17 for Lu 5d, Sn 5s, Sn 5p and C 2p. A shell may have gaps between its marks, so its centre is a mean and needn't be a level. Weight in a distant band can pull a mark far out, and the centre too.", "Densities of states are of both spins, and are converged to about 5%, except beside narrow peaks and in dips. Those at the Fermi level are averaged over about 0.1 eV, so beside a steep edge they take in its tail.", "The rest of the states lies in shells that aren't named, such as most elements' outer s, or in no orbital, as between the atoms. Most metals' empty p shells aren't projected on, so their neighbours' counts and shares take in part of that weight.", "The d shell of Lu is wide enough to take in part of the neighbours' states, so its weight in the filled states and at the Fermi level can be too high.", "r²SCAN puts Lu's filled 4f levels too high, so their centre is too shallow.", "These states are calculated without spin–orbit coupling, which would split Lu 4f and Sn 5p."], "structure": {"cell": {"a": 4.726}, "sites": [["Lu", "3c", 0, 0.5, 0.5], ["Sn", "1a", 0, 0, 0], ["C", "1b", 0.5, 0.5, 0.5]], "relaxed_in": "r²SCAN", "starting_structure": "a calculated one from the Materials Project"}, "values": {"filled_shells": {"Lu 5d": {"electrons_per_atom": 2.1, "centre_eV": null, "lower_mark_eV": null, "upper_mark_eV": -0.6}, "Lu 4f": {"electrons_per_atom": 14.0, "centre_eV": -5.24, "lower_mark_eV": -5.3, "upper_mark_eV": -5.2}, "Sn 5s": {"electrons_per_atom": 1.2, "centre_eV": -8.28, "lower_mark_eV": -8.7, "upper_mark_eV": -6.8}, "Sn 5p": {"electrons_per_atom": 3.1, "centre_eV": -2.93, "lower_mark_eV": -4.7, "upper_mark_eV": -2.1}, "C 2p": {"electrons_per_atom": 3.4, "centre_eV": -3.07, "lower_mark_eV": -5.1, "upper_mark_eV": -1.9}}, "states_at_the_fermi_level_per_eV_per_atom": 0.4, "mean_states_per_eV_per_atom_in_ranges_from_the_fermi_level": {"−1.5 to 0 eV": 0.17, "−0.3 to 0 eV": 0.33, "0 to 0.3 eV": 0.44, "0 to 1.5 eV": 0.68}, "shares_at_the_fermi_level_percent": {"Lu 5d": 92, "C 2p": 2, "Sn 5p": 1, "the rest": 4}, "states_at_the_fermi_level_per_eV_per_atom_of_its_element": {"Lu 5d": 0.62, "Lu 4f": 0.002, "Sn 5s": 0.006, "Sn 5p": 0.028, "C 2p": 0.042}}, "ground_state": {"method": "r²SCAN", "program": "our DFT code", "energy_above_hull_meV_per_atom": 0, "magnetic_order": "none"}, "notes_on_the_results": {"notes": ["Part of Lu 5d lies far down, among the s bands, which pull its lower mark down to −8.5 eV, and can pull its centre too, which comes out at −3.17 eV, so neither is given as a value.", "Within 1.5 eV of the Fermi level the density of states, per eV and atom and averaged over about 0.1 eV, is highest (1.27) at the upper end of that range. Within 1.5 eV of the Fermi level it is lowest (0.053) at −1.15 eV."]}, "run_times": {"this_property": ["Our DFT code, r²SCAN single point with density of states (5 atoms, 8×8×8 k-mesh, 14×14×14 k-mesh for the density of states): 21 s on 4 vCPUs (AMD EPYC)."]}}